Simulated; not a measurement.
{"formula": "KTlSe3", "space_group": "Cmc2_1", "property": "Bader charges", "method": {"name": "r²SCAN+rVV10, with Bader's analysis of the density", "program": "our DFT code", "known_error": "In our tests on over 100 crystals, our DFT code's and VASP's mean charges of an element differed by 0.01 e in the median, and by about 0.3 e at most, in perchlorates, where our DFT code's match a calculation with all the electrons."}, "notes": ["Sites are numbered by element in the order of the structure's list, and are given only where an element's atoms differ by 0.05 e or more.", "A Bader charge is not an oxidation state: in a salt it's usually smaller, and in an alloy it also counts how the atoms share the space.", "Our own script averages the atoms' charges, and gives any maximum of the density on a bond between two like atoms of a non-metal or metalloid to those atoms.", "The values leave out spin–orbit coupling.", "The remaining notes are on the crystal's structure and ground state.", "Without spin–orbit coupling, a narrow gap in r²SCAN+rVV10 of a compound of Sb, Te, Hg or Tl can be too wide as well as too narrow.", "With spin–orbit coupling a gap in r²SCAN+rVV10 is usually too narrow, so it needn't be nearer the real one than the gap without."], "values": {"mean_charges_e": {"K": 0.8, "Tl": 0.55, "Se": -0.45}, "charges_of_unlike_sites_e": {"Se1": -0.14, "Se2": -0.6}, "mean_basin_volumes_Å3": {"K": 20.6, "Tl": 31.3, "Se": 31.2}}, "structure": {"cell": {"a": 7.554, "b": 10.294, "c": 7.491}, "sites": [["K", "4a", 0, 0.0964, 0], ["Tl", "4a", 0, 0.4228, 0.1972], ["Se", "4a", 0, 0.217, 0.5644], ["Se", "8b", 0.2438, 0.1598, 0.3741]], "relaxed_in": "r²SCAN+rVV10", "starting_structure": "a calculated one, made by putting other elements into a structure from the Materials Project or the Crystallography Open Database and relaxing it with the learned potential PET-OMat"}, "ground_state": {"method": "r²SCAN+rVV10", "program": "our DFT code", "energy_above_hull_meV_per_atom": 22, "magnetic_order": "none"}, "run_times": {"this_property": ["Our DFT code, r²SCAN+rVV10 single point with Bader charges (10 atoms, 128 k-points): 63 s on 4 vCPUs (Intel Xeon)."]}}